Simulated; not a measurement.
{"formula": "Sc2HfN2", "space_group": "R-3m", "property": "band gap", "method": {"name": "HSE06, without phonons or spin–orbit coupling", "program": "dft", "known_error": "In our tests HSE06 left no gap in two magnets that are measured to have one of about 1 eV or more."}, "notes": ["The calculation keeps the crystal's symmetry, so it could miss a gap that needs orbitals or charges to order, or atoms to pair."], "caution": "The crystal's structure or ground state is in some doubt; see the notes after the results.", "structure": {"cell": {"a": 3.211, "c": 23.782}, "sites": [["Sc", "6c", 0, 0, 0.2274], ["Hf", "3a", 0, 0, 0], ["N", "6c", 0, 0, 0.3877]], "relaxed_in": "r²SCAN", "starting_structure": "a calculated one from the Alexandria database"}, "values": {"band_gap_eV": 0.0, "sizes_of_the_largest_moments_within_atomic_spheres_μB": {"Sc": 0.14}}, "ground_state": {"method": "r²SCAN", "program": "dft", "energy_above_hull_meV_per_atom": 81, "band_gap_eV": 0.0, "band_gap_with_spin_orbit_eV": 0.0, "magnetic_order": "antiferromagnetic"}, "notes_on_the_results": {"notes": ["The remaining notes are on the crystal's structure and ground state.", "Only some starts reach its moments, and DFT often gives such a metal moments that the real one lacks, so this one's may not be real."]}, "run_times": {"this_property": ["HSE06 single point with band energies (5 atoms, 432 k-points, bands at 5 k-points, spin-polarised): 3.3 min on 16 vCPUs (AMD EPYC)."]}}